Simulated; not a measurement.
{"film": "amorphous In–Ga–Zn oxide (In:Ga:Zn = 1:2:1)", "defect": "one added H", "series": "Added H atoms in amorphous In–Ga–Zn oxide (In:Ga:Zn = 1:2:1), from site to site", "method": "Plane-wave PAW DFT in our DFT code, at the one k-point (¼, ¼, ¼) and at the film's own fixed lattice. r²SCAN found the structures, with the middle of a smooth cutoff at 330 eV in the searches and then at 540 eV. HSE06, DD-PBE0 and HISS are single points at those structures, at 510 eV. DD-PBE0 has 1/ε∞ = 0.287 of exact exchange, by the film's calculated ε∞, and HISS is a double range-separated hybrid. An even number of electrons was relaxed without spin, and then tested for a lower magnetic state in r²SCAN, but in the hybrids only at saddles with a narrow gap. \"HSE06, relaxed\" is no single point, but has each structure converged again in HSE06. At each charge DFT relaxed starting structures about the site, and for a full shell that stayed there a learned potential proposed more. The lowest form at the site was taken, which needn't be the lowest in the cell. Where hops were searched, it then settled, step by step, into any lower minimum that it reaches with its electrons kept, either over less than 0.2 eV or, if that minimum is no hop away, by a way no higher than its lowest hop. Values are for the settled form unless they say otherwise. H was searched throughout one sphere, of radius 3.5 Å about an O, so its forms lie at different places. At +1 it's a hydroxyl. At −1 it was searched as H⁻ on metal, and separately as a hydroxyl beside two electrons that metals trap within 4.2 Å of the H, and a level takes the lower of those in each method unless it says otherwise. That second search mostly began by drawing two metals together as the O between them made way. It had no learned potential, hops or settling, so how fast its form arises is unknown, and charge 0 wasn't started from it. A formation energy has the Fermi level at the conduction edge, counts O from ½O₂ and H from ½H₂ at rest, and has Kumagai and Oba's correction for a charge's images. A level (q/q′) is the Fermi level at which those charges tie. Levels are counted from the same method's conduction edge in the perfect cell, with its atoms at rest, so a negative one is in the gap and a positive one in the band. That edge is at Γ, from a 2×2×2 mesh. Electrons that spread over more than a quarter of the atoms are the band's, and give no value. Atoms' shares and charges, lengths and harmonic wavenumbers are r²SCAN's. A free energy adds the ideal gas and three modes for each atom that comes or goes, and no other change in the film's vibrations or edges. To see whether the glass itself had relaxed, each full shell's form was undone, with any missing O put back in the best of up to 25 holes. A form one hop away wasn't, and may include such a gain. It's the end of one of the lowest few hops, and others may end lower. In, Ga and Zn count as bonded to O within 2.65, 2.35 and 2.5 Å, and to H within 2.45, 2.2 and 2.25. A bond to O is broken or made if it passes that by 0.15 Å on both sides. Coordinates are in Å from the O, the vacant site, the H or the middle of two H.", "film's_making": "The film is modelled by 8 cubic, periodic and stoichiometric cells of 171 atoms, with no surface and no hydrogen of their own. A learned potential cooled each from a melt, at 10 K/ps from 1,900 to 700 K, at no pressure. r²SCAN relaxed the cells to zero pressure, though a cube keeps a shear stress of about 1 GPa, and aged them: it put a vacancy (neutral, and +2) or a proton at each O, or a hydride beside each metal atom, relaxed, undid that and relaxed again, and kept any form that was over 0.04 eV lower with no O–O or metal–metal bond. A wider search can still find lower ones. A sputtered or ALD film isn't made so, and its structure may differ.", "known_errors": "At 34 sites r²SCAN's search was repeated with twice the effort and another seed. Of their 60 forms, 49 kept their energy within 0.05 eV. Seven came out lower, by up to 0.4 eV (about 30% of r²SCAN's gap), and four higher, by up to 0.75. Forms in five compositions were relaxed again in cells eight times as large, in r²SCAN at the lower cutoff and with no new search. Some bare vacancies then gave their electrons to the band, and fell by 0.4 to 1.5 eV (30% of r²SCAN's gap or more), so the small cell can hold forms that a film wouldn't. They were all three neutral ones whose filled level lay within 0.3 eV of the conduction edge, three of 13 from there to 0.7, and seven of nine at +1 within 0.6, but none of 13 deeper forms. With electrons kept at the defect, 39 levels moved by 0.05 eV (root mean square; 4% of that gap), and 81 formation energies by 0.06, but 20 others, in which more than five atoms move over 0.5 Å, by 0.18 (15%). At the same structures, 16 r²SCAN levels differed in VASP by 0.04 eV, and 40 formation energies by 0.07 (root mean squares; 3 and 5% of the gap). From each method's conduction edge, 29 levels lay on average 0.57 eV higher in r²SCAN than in the RPA with G₀W₀'s edge, and 0.40 higher in HSE06 (19 and 14% of G₀W₀'s gap). DD-PBE0's and HISS's differed from the RPA's by 2 and 5% of it (root mean squares), though their gaps are 17% wider. Those tests were made before the hydroxyl was searched at −1. With about twice the starts its energy stayed within 0.05 eV at 17 of 24 sites, fell at six, by up to 0.3 eV (about 25% of r²SCAN's gap), and rose at one, by 0.4. A site then also starts from the whole cell's other minima, which lowered about one in eight, by a median of 0.3 eV and up to 1.2. Others may be missed by as much. In cells eight times as large, 20 forms with two electrons trapped beside one H were relaxed again too. Five of the nine whose filled level lay over r²SCAN's conduction edge or within 0.3 eV of it gave them to the band, but none of 11 deeper ones. With their electrons kept, their levels moved by 0.05 eV (root mean square; 3% of r²SCAN's gap). With the hydroxyl, 13 r²SCAN levels differed in VASP by 0.02 eV (2% of the gap), and 11 lay on average 0.57 eV over the RPA's, HSE06's 0.36 over, DD-PBE0's 0.04 under and HISS's 0.06 over (19, 12, 1 and 2% of G₀W₀'s gap). The correction for images puts its whole charge at the H, which by a model of two point charges lowers its level by about 0.02 eV.", "lab_check": "We found no measured thermodynamic level or formation energy of this defect in an amorphous film, so those and their trends with composition are unchecked. r²SCAN and HSE06 make H a shallow donor in crystalline ZnO, In₂O₃ and β-Ga₂O₃, as H or muonium is observed to be, while DD-PBE0 and HISS put its (+1/−1) level 0.3 eV under β-Ga₂O₃'s conduction edge. In dense amorphous InGaZnO₄ each method makes the lowest H⁺ stabler than the lowest H⁻ up to the conduction edge, in all eight cells, and in HSE06 no neutral atom was stable at any of 58 sites, as measured carriers and muons imply. A hydroxyl beside two trapped electrons, which was searched after that check, is stabler than the cell's lowest H⁺ at the edge in one of them in DD-PBE0 and HISS, and in none in r²SCAN or HSE06. With no bar set, H⁻'s filled level there (at the 50 or so sites where it stood out from the valence band) was on average 27% shallower in HSE06 than a measured state that grows with H but may be OH's, and 3 to 6% deeper in HISS and DD-PBE0. Five of hydrogen's harmonic wavenumbers in crystalline ZnO and In₂O₃ were 5.3% from measured ones in r²SCAN (root mean square, with the stretches' anharmonicity taken out), which just misses our bar of 5%. HSE06's gap of amorphous InGaZnO₄ is 21% under measured ones, and DD-PBE0's and HISS's are 8 to 9% over.", "cell": {"atoms": "In18 Ga36 Zn18 O99", "side_Å": 13.03, "film's_density_g/cm³": 5.66}, "site": "cell 5, site 151, an O that was chosen at random, apart from its cell's others", "cell's_gap_eV": {"r²SCAN": 1.58, "HSE06": 2.73, "DD-PBE0": 3.8, "HISS": 3.62, "HSE06, relaxed": 2.77}, "calculated_static_permittivity_in_the_correction": 12.2, "charges": [{"charge": "+1", "starting_structures": "56, of which 15 went to another place or bonding", "hydrogen_is": "a hydroxyl", "hydrogen": [{"nearest_O_Å": 0.99, "next_O_Å": 1.73, "between_those_O_Å": 2.71, "nearest_O's_metals": "Ga at 1.95 Å (5 O), Zn at 1.97 Å (4 O)", "Bader_charge_e": 0.61}], "from_the_chosen_site_Å": 2.82, "film's_change": {"furthest_move": "Ga by 0.52 Å", "move_over_0.5_Å": "1 Ga, 1 Zn and 1 In", "bonds_broken": "1 In–O and 1 Zn–O", "bonds_made": "1 In–O and 1 Ga–O"}, "atoms_within_3.5_Å_xyz": "H 0.00 0.00 0.00; O -0.71 -0.44 -0.53; O 1.02 0.74 1.18; Zn -0.61 1.90 0.95; Zn -0.63 -0.43 -2.50; Ga -2.59 -0.59 -0.02; Ga -0.37 -2.74 -0.08; O -0.07 -2.24 1.66; O -2.49 1.14 0.64; In 1.58 -1.05 2.15; O 0.73 -2.46 -1.50; Ga 2.26 -1.10 -1.76; O 1.21 -0.07 -2.93; O 2.80 -1.54 0.06; O -0.48 3.15 -0.54; O -2.21 -2.53 -0.21", "H's_wavenumbers_cm⁻¹": [3160, 1061, 924], "formation_energy_eV": {"r²SCAN": -0.39, "HSE06": -0.12, "DD-PBE0": 0.33, "HISS": 0.25, "HSE06, relaxed": -0.09}, "of_which_the_images'_correction_in_r²SCAN_eV": 0.11, "to_add_for_a_free_energy_eV": {"for its H, against 0.05 bar of H₂": {"100 °C": 0.44}}}, {"charge": "0", "searched_without": "any start from the hydroxyl beside trapped electrons, which with one electron may be a form too, and the lowest", "starting_structures": "2, of which 1 trapped their charge elsewhere in the film and 1 gave electrons to the conduction band", "no_form": "r²SCAN found none here, and the hybrids weren't tried."}, {"charge": "−1", "searched_as": "H⁻ on metal", "starting_structures": "45, of which 12 went to another place or bonding and 5 gave electrons to the conduction band", "hydrogen_is": "H on metal", "hydrogen": [{"nearest_O_Å": 2.836, "its_metals": "Ga at 1.65 Å (3 O), In at 2.07 Å (5 O)", "Bader_charge_e": -0.46}], "from_the_chosen_site_Å": 2.47, "film's_change": {"furthest_move": "O by 2.51 Å", "move_over_0.5_Å": "2 O, 1 Zn, 1 In and 1 Ga", "bonds_broken": "2 In–O, 1 Ga–O and 2 Zn–O", "bonds_made": "2 In–O, 1 Ga–O and 3 Zn–O"}, "atoms_within_3.5_Å_xyz": "H 0.00 0.00 0.00; Ga 1.20 0.12 1.13; In -1.36 -0.23 -1.54; O 2.40 0.55 -1.40; O 2.38 -1.25 0.93; O 0.55 -0.20 2.80; O 2.17 1.73 1.07; O -2.95 -0.55 -0.33; O -1.82 1.88 -1.55; O -0.12 0.46 -3.14; O -1.10 -2.19 -2.19; O -0.30 3.04 1.45; Zn 3.12 -1.36 -0.83", "H's_wavenumbers_cm⁻¹": [1599, 670, 611], "formation_energy_eV": {"r²SCAN": 0.08, "HSE06": -0.07, "DD-PBE0": -0.53, "HISS": -0.48, "HSE06, relaxed": -0.11}, "of_which_the_images'_correction_in_r²SCAN_eV": 0.1, "to_add_for_a_free_energy_eV": {"for its H, against 0.05 bar of H₂": {"100 °C": 0.29}}}, {"charge": "−1", "searched_as": "a hydroxyl beside two trapped electrons", "starting_structures": "97, of which 24 gave electrons to the conduction band, 16 went to another place or bonding and 6 trapped their charge elsewhere in the film", "hydrogen_is": "a hydroxyl", "hydrogen": [{"nearest_O_Å": 0.972, "next_O_Å": 2.23, "between_those_O_Å": 2.89, "nearest_O's_metals": "Ga at 1.88 Å (4 O), Ga at 2.04 Å (3 O)", "Bader_charge_e": 0.61}], "trapped_electrons": {"of_the_highest_filled_level": "Ga with 3 O has 19% (and gains 0.60 e), In with 4 O has 18% (and gains 0.59 e)", "closest_of_those_metals": "Ga–In at 2.71 Å, against 3.41 in the perfect film"}, "from_the_chosen_site_Å": 3.21, "film's_change": {"furthest_move": "O by 2.47 Å", "move_over_0.5_Å": "1 O, 2 Zn, 1 Ga and 1 In", "bonds_broken": "3 In–O, 1 Ga–O and 1 Zn–O", "bonds_made": "1 In–O, 1 Ga–O and 2 Zn–O"}, "atoms_within_3.5_Å_xyz": "H 0.00 0.00 0.00; O -0.79 0.27 -0.49; O 1.24 1.38 1.25; Ga -1.57 1.72 0.42; Ga -1.98 -1.37 -0.75; O -0.53 -2.52 -0.81; O -1.47 1.26 2.24; O 2.53 0.27 -1.54; O 2.73 -1.15 0.80; In 1.02 0.62 -2.88; O -2.52 -1.58 1.00; O -0.49 3.22 0.08; Ga 2.90 0.51 1.43; O -0.50 -0.68 -3.17; Ga 1.34 3.01 0.46; Ga 2.94 -1.59 -1.04", "H's_wavenumbers_cm⁻¹": [3658, 920, 715], "trapped_electrons'_Kohn–Sham_level_eV": {"r²SCAN": -1.24, "HSE06": -2.0, "DD-PBE0": -2.97, "HISS": -2.64, "HSE06, relaxed": -1.95}, "formation_energy_eV": {"r²SCAN": 0.03, "HSE06": -0.24, "DD-PBE0": -0.67, "HISS": -0.49, "HSE06, relaxed": -0.27}, "of_which_the_images'_correction_in_r²SCAN_eV": 0.09, "to_add_for_a_free_energy_eV": {"for its H, against 0.05 bar of H₂": {"100 °C": 0.44}}, "relaxed_at_+1,_in_r²SCAN_at_the_lower_cutoff": {"over_the_form_given_at_+1_eV": 0.58, "film's_furthest_atom_from_its_first_place_Å": 2.2}}], "level_(+1/−1)_from_the_conduction_edge_eV": {"r²SCAN": 0.21, "HSE06": -0.06, "DD-PBE0": -0.5, "HISS": -0.37, "HSE06, relaxed": -0.09}, "that_level_with_each_form_at_−1_eV": {"searched as H⁻ on metal": {"r²SCAN": 0.23, "HSE06": 0.03, "DD-PBE0": -0.43, "HISS": -0.37, "HSE06, relaxed": -0.01}, "searched as a hydroxyl beside two trapped electrons": {"r²SCAN": 0.21, "HSE06": -0.06, "DD-PBE0": -0.5, "HISS": -0.37, "HSE06, relaxed": -0.09}}, "stable_charge_at_the_conduction_edge,_before_any_hop": {"r²SCAN": "+1", "HSE06": "−1", "DD-PBE0": "−1", "HISS": "−1", "HSE06, relaxed": "−1"}, "those_methods_agree_on_it": false, "repeats": [{"method": "r²SCAN in VASP 6.6.1, with its usual PAW potentials (In_d, Ga_d, Zn, O and H), at 600 eV and at the same k-point and structures. Where a filled level lies within 0.5 eV of the conduction edge, the lower of a singlet and a triplet is taken. A charged cell's PBEsol start warns of BRMIX, as it begins from neutral atoms. The gases, the alignment, the gap and the edge are VASP's own, the last two from a run at Γ alone.", "cell's_gap_eV": 1.54, "formation_energy_by_charge,_with_the_first_form_at_−1_eV": {"+1": -0.41, "−1": 0.08}, "level_(+1/−1)_with_the_first_form_at_−1,_from_the_conduction_edge_eV": 0.25}], "notes": ["In the first form at −1, the film doesn't go back once the defect is undone, but in r²SCAN stays 0.42 eV over where it began.", "In the second form at −1, the film doesn't go back once the defect is undone, but in r²SCAN stays 0.46 eV over where it began."], "note_on_the_runs": "A run of rough relaxations has up to four, with the time of all and the steps of the longest.", "run_times": ["rough r²SCAN relaxations of a search, in our DFT code, 34 runs (171 to 172 atoms): 49 to 451 s each on 8 vCPUs (AMD EPYC).", "relaxations with a learned potential, and not DFT, 2 runs (172 atoms): 5 to 8 s each on one shared H100.", "r²SCAN relaxation and single point, in our DFT code, 7 runs (171 to 172 atoms): 177 to 283 s each on 8 vCPUs (AMD EPYC).", "single points in HSE06, DD-PBE0, HISS, with the search for lower states, in our DFT code, 3 runs (171 to 172 atoms): 41 to 51 s each on one H200.", "HSE06 relaxation and single point, in our DFT code, 3 runs (171 to 172 atoms): 23 to 33 s each on one H200.", "r²SCAN force constants by finite differences, in our DFT code, 3 runs (172 atoms): 261 to 1,088 s each on 8 vCPUs (AMD EPYC, Intel Xeon).", "the molecule H₂ in each method, in our DFT code (2 atoms): 43 s on one H200.", "rough r²SCAN relaxations of a search, in our DFT code, 27 runs (171 to 172 atoms): 149 to 1,506 s each on 4 vCPUs (AMD EPYC, Intel Xeon).", "single points in HSE06, DD-PBE0, HISS, with the search for lower states, in our DFT code (172 atoms): 44 s on one H100.", "HSE06 relaxation and single point, in our DFT code (172 atoms): 29 s on one H100.", "single points in r²SCAN, HSE06, DD-PBE0, HISS, with the search for lower states, in our DFT code (171 atoms): 123 s on one H200.", "single points in HSE06, with the search for lower states, in our DFT code (171 atoms): 34 s on one H200."]}